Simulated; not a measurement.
{"formula": "BaCa2Ga", "space_group": "P4/mmm", "property": "relaxed structure and formation energy", "method": {"name": "r²SCAN", "program": "dft", "known_error": "On alloys and other crystals with few anions or none in our tests, it missed measured formation enthalpies by 0.05 eV per atom and volumes by 1.5% on average. Its competing phases and elements may have used any of our builds. Put on one zero, their energies agreed within 0.13 meV per atom in nine of ten, but about one magnetic run in fifty ended in another state."}, "notes": ["A learned potential took the relaxation's first steps, and DFT finished it. No distortion of lower symmetry was looked for, except any that an order of spins or orbitals brings, so the crystal may be unstable against one.", "The hull is built from a list of measured and predicted phases of these elements, in the same method. Most of those were relaxed by a learned potential and then loosely by DFT, which in a few left the potential's cell as it was.", "The states at the Fermi level are averaged over about 0.1 eV.", "The formation energy is relative to bcc Ba, fcc Ca and α-Ga.", "Our list of phases has no other structure of this formula, so none was compared."], "caution": "Some of these results are doubtful; see the notes after them.", "values": {"formation_energy_eV_per_atom": -0.222, "energy_above_hull_meV_per_atom": 85, "cohesive_energy_eV_per_atom": 2.48, "band_gap_eV": 0.0, "states_at_fermi_level_per_eV_per_atom": 0.67, "unenhanced_sommerfeld_coefficient_mJ_per_K2_per_mol_of_atoms": 1.58, "density_g_per_cm3": 3.19, "volume_Å3_per_atom": 37.41, "magnetic_order": "antiferromagnetic", "kind_of_order_is_decided_in_this_method": true, "net_moment_μB_per_formula_unit": 0.0, "dimensions_of_bonding": 3, "is_polar": false, "nearest_neighbours_Å": {"Ca–Ga": 3.19, "Ba–Ba": 3.79}, "neighbours": {"Ba": "4 Ba at 3.79 Å and 8 Ca at 4.39 Å [distorted cuboctahedron]", "Ca": "4 Ga at 3.19 Å, 5 Ca (1 at 3.47 and 4 at 3.79 Å) and 4 Ba at 4.39 Å", "Ga": "8 Ca at 3.19 Å [cube]"}, "shortest_distances_of_other_pairs_Å": {"Ga–Ga": 3.79}, "energy_above_that_mixture_meV_per_atom": 85}, "structure": {"cell": {"a": 3.792, "c": 10.407}, "sites": [["Ba", "1a", 0, 0, 0], ["Ca", "2h", 0.5, 0.5, 0.3334], ["Ga", "1b", 0, 0, 0.5]], "relaxed_in": "r²SCAN", "before_relaxation": {"source": "a calculated one from the Alexandria database", "space_group": "P4/mmm", "cell": {"a": 3.814, "c": 10.234}, "sites": [["Ba", "1a", 0, 0, 0], ["Ca", "2h", 0.5, 0.5, 0.3273], ["Ga", "1b", 0, 0, 0.5]]}}, "notes_on_the_results": {"notes": ["DFT often gives a metal weak moments that the real one lacks, so this one's may not be real."]}, "run_times": {"relaxation_and_ground_state": ["The learned potential PET-MAD, first guess at the structure, which DFT may not use (4 atoms): 10 s on 4 vCPUs (Intel Xeon).", "r²SCAN single point, 8 runs: from 4 s (4 atoms, 256 k-points, light settings) to 12 s (8 atoms, 128 k-points, spin-polarised, light settings) on 4 vCPUs (AMD EPYC), summing to 63 s.", "r²SCAN relaxation (4 atoms, 256 k-points, spin-polarised, 8 steps): 36 s on 4 vCPUs (AMD EPYC).", "r²SCAN relaxation, 3 runs (spin-polarised): from 12 s (8 atoms, 128 k-points, 6 steps) to 53 s (4 atoms, 1,568 k-points, 5 steps) on 16 vCPUs (Intel Xeon), summing to 1.8 min.", "r²SCAN single point with band energies (8 atoms, 784 k-points, bands at 96 k-points, spin-polarised): 30 s on 16 vCPUs (Intel Xeon).", "Together these used 44 vCPU-minutes."]}}